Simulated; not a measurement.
{"material": "amorphous Sn₀.₆Zr₀.₄O₂ on 4H-SiC", "family": "amorphous insulators on GaN and silicon carbide", "design": {"channel": "4H-SiC", "host": "Sn", "guest": "Zr", "share": 0.4, "nitrogen": 0}, "what": "one periodic stack of amorphous Sn₀.₆Zr₀.₄O₂ and 4H-SiC(0001), with two interfaces", "formula": "Sn20Zr13C120H24O78Si120", "method": "Quenched from the melt with the learned potential PET-MAD, and partly relaxed in r²SCAN with the channel's inner planes held. The barriers use this stack's line-up, HSE06 edges for the channel, and dielectric-dependent PBE0 edges for the vibrating glass. The channel is two mirrored halves, whose backs are capped with hydrogen and face each other across a gap.", "check_against_measurements": {"summary": "Barriers for holes were compared with 18 photoemission values from three groups, mostly of simple oxides on GaN. A change of insulator within one group's values was 0.63 eV off, against 1.03 eV for predicting no change, but among the metal oxides alone it was hardly better than predicting no change. Barriers for electrons failed the same check (1.6 eV off, no better than no change), and oxynitrides, the interface's own dipole and the other properties are unchecked.", "properties": {"barrier for holes": {"bar": "missed, with an error in a change of 0.63 eV, where 0.5 was allowed and predicting no change gives 1.03", "least_change_taken_as_resolved": "0.65 eV"}}, "failed": {"barrier for electrons": "an error in a change of 1.63 eV, against a bar of 0.50 and 1.60 for predicting no change"}}, "known_limit": "Against 12 measured cases on GaN and SiC, ten of this method's conduction edges were within about 0.8 eV, as often high as low. MgO's was about 3 eV too low, and that of an oxide of Al and Ti 1.5 eV too high. So a change in the barrier for electrons between insulators was no better than predicting none.", "caveats": ["By our own rule, a cell is partly crystallised if its cations' strongest Bragg peak is over half a perfect crystal's. Glassy ones have 0.15 to 0.4 of it, and some lie between.", "The hybrid's gaps of these glasses can miss those of real films by about 2 eV either way. Silica's is 9.9 eV against a measured 8.9 (Afanas'ev and Stesmans, 2000), and MgO's barriers on GaN are 2.3 eV for holes and 0.1 for electrons, against a measured 1.2 and 2.8 (Supardan and colleagues, 2019)."], "quench_ps": 13.8, "partly_crystallised": false, "strongest_bragg_peak_of_the_cations": 0.435, "barriers_ev": {"electrons": -1.135, "holes": 2.269}, "r2scan_gap_at_one_k_point_ev": 1.383, "largest_force_left_ev_angstrom": 0.106, "structure_from_learned_potential": {"lattice_angstrom": [[9.228, 5.328, 0.0], [-9.228, 5.328, 0.0], [0.0, 0.0, 46.21]], "sites_fractional": [["Si", 0.9987, 0.5046, 0.5928], ["Si", 0.1659, 0.8375, 0.592], ["Si", 0.9988, 0.0038, 0.5942], ["Si", 0.1663, 0.3351, 0.5931], ["Si", 0.3308, 0.6685, 0.5922], ["Si", 0.3334, 0.1674, 0.5943], ["Si", 0.4947, 0.5012, 0.596], ["Si", 0.6623, 0.834, 0.5933], ["Si", 0.5006, 0.003, 0.5916], ["Si", 0.6658, 0.3358, 0.594], ["Si", 0.8327, 0.672, 0.5934], ["Si", 0.8352, 0.1713, 0.5928], ["C", 0.1645, 0.6694, 0.5791], ["C", 0.3325, 0.0024, 0.5788], ["C", 0.1661, 0.1674, 0.58], ["C", 0.3325, 0.5015, 0.5796], ["C", 0.4986, 0.8345, 0.5787], ["C", 0.4988, 0.3365, 0.5809], ["C", 0.6633, 0.6665, 0.5806], ["C", 0.8316, 0.0017, 0.5801], ["C", 0.6686, 0.171, 0.5793], ["C", 0.8318, 0.5039, 0.5797], ["C", 0.9987, 0.8375, 0.5795], ["C", 0.0007, 0.338, 0.5793], ["Si", 0.1661, 0.6668, 0.5384], ["Si", 0.333, 0.0006, 0.5385], ["Si", 0.1666, 0.1664, 0.5391], ["Si", 0.3336, 0.5, 0.5389], ["Si", 0.5, 0.8334, 0.5384], ["Si", 0.4997, 0.3343, 0.5395], ["Si", 0.6656, 0.6659, 0.5392], ["Si", 0.833, 0.0002, 0.5389], ["Si", 0.6673, 0.1677, 0.5386], ["Si", 0.8328, 0.5007, 0.5389], ["Si", 0.9997, 0.8343, 0.5387], ["Si", 0.0003, 0.3344, 0.5386], ["C", 0.1667, 0.5, 0.525], ["C", 0.3333, 0.8333, 0.525], ["C", 0.1667, 1.0, 0.525], ["C", 0.3333, 0.3333, 0.525], ["C", 0.5, 0.6667, 0.525], ["C", 0.5, 0.1667, 0.525], ["C", 0.6667, 0.5, 0.525], ["C", 0.8333, 0.8333, 0.525], ["C", 0.6667, 1.0, 0.525], ["C", 0.8333, 0.3333, 0.525], ["C", 0.0, 0.6667, 0.525], ["C", 0.0, 0.1667, 0.525], ["Si", 0.1667, 0.5, 0.4841], ["Si", 0.3333, 0.8333, 0.4841], ["Si", 0.1667, 1.0, 0.4841], ["Si", 0.3333, 0.3333, 0.4841], ["Si", 0.5, 0.6667, 0.4841], ["Si", 0.5, 0.1667, 0.4841], ["Si", 0.6667, 0.5, 0.4841], ["Si", 0.8333, 0.8333, 0.4841], ["Si", 0.6667, 1.0, 0.4841], ["Si", 0.8333, 0.3333, 0.4841], ["Si", 0.0, 0.6667, 0.4841], ["Si", 0.0, 0.1667, 0.4841], ["C", 0.1667, 0.6667, 0.4704], ["C", 0.3333, 0.0, 0.4704], ["C", 0.1667, 0.1667, 0.4704], ["C", 0.3333, 0.5, 0.4704], ["C", 0.5, 0.8333, 0.4704], ["C", 0.5, 0.3333, 0.4704], ["C", 0.6667, 0.6667, 0.4704], ["C", 0.8333, 0.0, 0.4704], ["C", 0.6667, 0.1667, 0.4704], ["C", 0.8333, 0.5, 0.4704], ["C", 0.0, 0.8333, 0.4704], ["C", 0.0, 0.3333, 0.4704], ["Si", 0.1667, 0.6667, 0.4296], ["Si", 0.3333, 0.0, 0.4296], ["Si", 0.1667, 0.1667, 0.4296], ["Si", 0.3333, 0.5, 0.4296], ["Si", 0.5, 0.8333, 0.4296], ["Si", 0.5, 0.3333, 0.4296], ["Si", 0.6667, 0.6667, 0.4296], ["Si", 0.8333, 0.0, 0.4296], ["Si", 0.6667, 0.1667, 0.4296], ["Si", 0.8333, 0.5, 0.4296], ["Si", 0.0, 0.8333, 0.4296], ["Si", 0.0, 0.3333, 0.4296], ["C", 1.0, 0.5, 0.4161], ["C", 0.1667, 0.8333, 0.4161], ["C", 0.0, 0.0, 0.4161], ["C", 0.1667, 0.3333, 0.4161], ["C", 0.3333, 0.6667, 0.4161], ["C", 0.3333, 0.1667, 0.4161], ["C", 0.5, 0.5, 0.4161], ["C", 0.6667, 0.8333, 0.4161], ["C", 0.5, 1.0, 0.4161], ["C", 0.6667, 0.3333, 0.4161], ["C", 0.8333, 0.6667, 0.4161], ["C", 0.8333, 0.1667, 0.4161], ["Si", 1.0, 0.5, 0.3751], ["Si", 0.1667, 0.8333, 0.3751], ["Si", 0.0, 0.0, 0.3751], ["Si", 0.1667, 0.3333, 0.3751], ["Si", 0.3333, 0.6667, 0.3751], ["Si", 0.3333, 0.1667, 0.3751], ["Si", 0.5, 0.5, 0.3751], ["Si", 0.6667, 0.8333, 0.3751], ["Si", 0.5, 1.0, 0.3751], ["Si", 0.6667, 0.3333, 0.3751], ["Si", 0.8333, 0.6667, 0.3751], ["Si", 0.8333, 0.1667, 0.3751], ["C", 0.1667, 0.6667, 0.3614], ["C", 0.3333, 0.0, 0.3614], ["C", 0.1667, 0.1667, 0.3614], ["C", 0.3333, 0.5, 0.3614], ["C", 0.5, 0.8333, 0.3614], ["C", 0.5, 0.3333, 0.3614], ["C", 0.6667, 0.6667, 0.3614], ["C", 0.8333, 0.0, 0.3614], ["C", 0.6667, 0.1667, 0.3614], ["C", 0.8333, 0.5, 0.3614], ["C", 0.0, 0.8333, 0.3614], ["C", 0.0, 0.3333, 0.3614], ["H", 0.1667, 0.6667, 0.3383], ["H", 0.3333, 0.0, 0.3383], ["H", 0.1667, 0.1667, 0.3383], ["H", 0.3333, 0.5, 0.3383], ["H", 0.5, 0.8333, 0.3383], ["H", 0.5, 0.3333, 0.3383], ["H", 0.6667, 0.6667, 0.3383], ["H", 0.8333, 0.0, 0.3383], ["H", 0.6667, 0.1667, 0.3383], ["H", 0.8333, 0.5, 0.3383], ["H", 0.0, 0.8333, 0.3383], ["H", 0.0, 0.3333, 0.3383], ["Si", 0.9982, 0.4985, 0.0004], ["Si", 0.1692, 0.8376, 0.9997], ["Si", 0.0029, 0.0049, 0.0008], ["Si", 0.171, 0.3379, 0.9996], ["Si", 0.3326, 0.6675, 0.9994], ["Si", 0.3359, 0.1701, 0.0001], ["Si", 0.4993, 0.5028, 0.9978], ["Si", 0.6686, 0.8367, 0.9993], ["Si", 0.4982, 0.0048, 0.9981], ["Si", 0.6684, 0.3409, 0.0014], ["Si", 0.8355, 0.6685, 0.9992], ["Si", 0.8361, 0.1694, 0.0001], ["C", 0.1668, 0.6682, 0.013], ["C", 0.3343, 0.0029, 0.0139], ["C", 0.169, 0.1707, 0.0135], ["C", 0.3352, 0.5037, 0.0133], ["C", 0.5003, 0.8368, 0.0119], ["C", 0.5, 0.338, 0.0137], ["C", 0.6679, 0.6681, 0.0124], ["C", 0.8341, 0.0018, 0.014], ["C", 0.6672, 0.1695, 0.0126], ["C", 0.8363, 0.5055, 0.0145], ["C", 0.0008, 0.8356, 0.013], ["C", 0.0029, 0.3351, 0.0139], ["Si", 0.1668, 0.6669, 0.0541], ["Si", 0.3337, 0.0006, 0.0543], ["Si", 0.1671, 0.1675, 0.0543], ["Si", 0.3338, 0.5006, 0.0542], ["Si", 0.5, 0.8341, 0.0537], ["Si", 0.4997, 0.3345, 0.0543], ["Si", 0.6668, 0.6664, 0.0538], ["Si", 0.8332, 0.0001, 0.0545], ["Si", 0.6663, 0.1666, 0.0539], ["Si", 0.834, 0.5014, 0.0548], ["Si", 0.9999, 0.8334, 0.0542], ["Si", 0.0007, 0.3336, 0.0544], ["C", 0.1667, 0.5, 0.068], ["C", 0.3333, 0.8333, 0.068], ["C", 0.1667, 1.0, 0.068], ["C", 0.3333, 0.3333, 0.068], ["C", 0.5, 0.6667, 0.068], ["C", 0.5, 0.1667, 0.068], ["C", 0.6667, 0.5, 0.068], ["C", 0.8333, 0.8333, 0.068], ["C", 0.6667, 1.0, 0.068], ["C", 0.8333, 0.3333, 0.068], ["C", 0.0, 0.6667, 0.068], ["C", 0.0, 0.1667, 0.068], ["Si", 0.1667, 0.5, 0.109], ["Si", 0.3333, 0.8333, 0.109], ["Si", 0.1667, 1.0, 0.109], ["Si", 0.3333, 0.3333, 0.109], ["Si", 0.5, 0.6667, 0.109], ["Si", 0.5, 0.1667, 0.109], ["Si", 0.6667, 0.5, 0.109], ["Si", 0.8333, 0.8333, 0.109], ["Si", 0.6667, 1.0, 0.109], ["Si", 0.8333, 0.3333, 0.109], ["Si", 0.0, 0.6667, 0.109], ["Si", 0.0, 0.1667, 0.109], ["C", 0.1667, 0.6667, 0.1226], ["C", 0.3333, 0.0, 0.1226], ["C", 0.1667, 0.1667, 0.1226], ["C", 0.3333, 0.5, 0.1226], ["C", 0.5, 0.8333, 0.1226], ["C", 0.5, 0.3333, 0.1226], ["C", 0.6667, 0.6667, 0.1226], ["C", 0.8333, 0.0, 0.1226], ["C", 0.6667, 0.1667, 0.1226], ["C", 0.8333, 0.5, 0.1226], ["C", 0.0, 0.8333, 0.1226], ["C", 0.0, 0.3333, 0.1226], ["Si", 0.1667, 0.6667, 0.1635], ["Si", 0.3333, 0.0, 0.1635], ["Si", 0.1667, 0.1667, 0.1635], ["Si", 0.3333, 0.5, 0.1635], ["Si", 0.5, 0.8333, 0.1635], ["Si", 0.5, 0.3333, 0.1635], ["Si", 0.6667, 0.6667, 0.1635], ["Si", 0.8333, 0.0, 0.1635], ["Si", 0.6667, 0.1667, 0.1635], ["Si", 0.8333, 0.5, 0.1635], ["Si", 0.0, 0.8333, 0.1635], ["Si", 0.0, 0.3333, 0.1635], ["C", 1.0, 0.5, 0.177], ["C", 0.1667, 0.8333, 0.177], ["C", 0.0, 0.0, 0.177], ["C", 0.1667, 0.3333, 0.177], ["C", 0.3333, 0.6667, 0.177], ["C", 0.3333, 0.1667, 0.177], ["C", 0.5, 0.5, 0.177], ["C", 0.6667, 0.8333, 0.177], ["C", 0.5, 1.0, 0.177], ["C", 0.6667, 0.3333, 0.177], ["C", 0.8333, 0.6667, 0.177], ["C", 0.8333, 0.1667, 0.177], ["Si", 1.0, 0.5, 0.2179], ["Si", 0.1667, 0.8333, 0.2179], ["Si", 0.0, 0.0, 0.2179], ["Si", 0.1667, 0.3333, 0.2179], ["Si", 0.3333, 0.6667, 0.2179], ["Si", 0.3333, 0.1667, 0.2179], ["Si", 0.5, 0.5, 0.2179], ["Si", 0.6667, 0.8333, 0.2179], ["Si", 0.5, 1.0, 0.2179], ["Si", 0.6667, 0.3333, 0.2179], ["Si", 0.8333, 0.6667, 0.2179], ["Si", 0.8333, 0.1667, 0.2179], ["C", 0.1667, 0.6667, 0.2316], ["C", 0.3333, 0.0, 0.2316], ["C", 0.1667, 0.1667, 0.2316], ["C", 0.3333, 0.5, 0.2316], ["C", 0.5, 0.8333, 0.2316], ["C", 0.5, 0.3333, 0.2316], ["C", 0.6667, 0.6667, 0.2316], ["C", 0.8333, 0.0, 0.2316], ["C", 0.6667, 0.1667, 0.2316], ["C", 0.8333, 0.5, 0.2316], ["C", 0.0, 0.8333, 0.2316], ["C", 0.0, 0.3333, 0.2316], ["H", 0.1667, 0.6667, 0.2548], ["H", 0.3333, 0.0, 0.2548], ["H", 0.1667, 0.1667, 0.2548], ["H", 0.3333, 0.5, 0.2548], ["H", 0.5, 0.8333, 0.2548], ["H", 0.5, 0.3333, 0.2548], ["H", 0.6667, 0.6667, 0.2548], ["H", 0.8333, 0.0, 0.2548], ["H", 0.6667, 0.1667, 0.2548], ["H", 0.8333, 0.5, 0.2548], ["H", 0.0, 0.8333, 0.2548], ["H", 0.0, 0.3333, 0.2548], ["O", 0.8837, 0.0329, 0.6818], ["O", 0.8524, 0.1722, 0.9651], ["Sn", 0.5234, 0.657, 0.7569], ["O", 0.8996, 0.3369, 0.8547], ["Sn", 0.4585, 0.6753, 0.6566], ["O", 0.8745, 0.5032, 0.6789], ["Zr", 0.7869, 0.639, 0.7835], ["O", 0.3376, 0.1757, 0.9651], ["O", 0.1244, 0.5445, 0.7287], ["Sn", 0.8449, 0.8541, 0.9426], ["Sn", 0.7283, 0.2673, 0.8833], ["Zr", 0.1708, 0.385, 0.7175], ["O", 0.1657, 0.4245, 0.9101], ["O", 0.3049, 0.5586, 0.6883], ["O", 0.6773, 0.8393, 0.964], ["O", 0.4604, 0.7722, 0.7342], ["O", 0.2187, 0.2693, 0.6842], ["Sn", 0.7679, 0.5519, 0.7111], ["O", 0.3954, 0.125, 0.6825], ["O", 0.0786, 0.6462, 0.9188], ["O", 0.3313, 0.1843, 0.9049], ["O", 0.5801, 0.4418, 0.6895], ["O", 0.6621, 0.1068, 0.8199], ["O", 0.3732, 0.9502, 0.9092], ["Zr", 0.8318, 0.4764, 0.9372], ["O", 0.168, 0.3309, 0.6281], ["O", 0.6225, 0.7267, 0.6821], ["O", 0.9824, 0.2342, 0.7337], ["O", 0.988, 0.0069, 0.6301], ["O", 0.4539, 0.4873, 0.895], ["O", 0.3966, 0.7194, 0.9089], ["O", 0.1636, 0.8396, 0.6277], ["O", 0.9099, 0.6319, 0.7483], ["O", 0.6702, 0.3372, 0.6292], ["Sn", 0.4398, 0.1365, 0.9344], ["O", 0.8042, 0.8211, 0.7941], ["O", 0.3876, 0.9183, 0.8459], ["Sn", 0.6138, 0.2531, 0.7586], ["O", 0.3303, 0.4652, 0.7514], ["O", 0.8541, 0.1865, 0.6283], ["O", 0.7235, 0.3709, 0.794], ["O", 0.691, 0.6435, 0.7418], ["O", 0.6796, 0.0504, 0.8892], ["O", 0.6865, 0.1653, 0.6798], ["Sn", 0.4391, 0.9034, 0.7647], ["O", 0.4998, 0.0069, 0.6261], ["Zr", 0.3696, 0.5242, 0.929], ["Zr", 0.3552, 0.965, 0.6569], ["O", 0.988, 0.5103, 0.6287], ["O", 0.3258, 0.6607, 0.9632], ["Zr", 0.1666, 0.7874, 0.8282], ["O", 0.4797, 0.5006, 0.632], ["O", 0.9077, 0.96, 0.8455], ["O", 0.1716, 0.7898, 0.6801], ["O", 0.9833, 0.6884, 0.8031], ["O", 0.8415, 0.6718, 0.9619], ["O", 0.4865, 0.5093, 0.9626], ["Sn", 0.0925, 0.1142, 0.8247], ["O", 0.8455, 0.6935, 0.6291], ["O", 0.5608, 0.8327, 0.7859], ["Zr", 0.0821, 0.6267, 0.7662], ["O", 0.633, 0.2792, 0.9193], ["O", 0.4809, 0.0037, 0.9626], ["Sn", 0.728, 0.94, 0.8145], ["O", 0.423, 0.2878, 0.8229], ["Zr", 0.4158, 0.3054, 0.6671], ["Sn", 0.2706, 0.778, 0.9366], ["Zr", 0.8038, 0.8426, 0.6624], ["Sn", 0.7989, 0.942, 0.8814], ["Zr", 0.3858, 0.3087, 0.8718], ["O", 0.9127, 0.1362, 0.8079], ["O", 0.3388, 0.1616, 0.6295], ["Sn", 0.4771, 0.8812, 0.8796], ["O", 0.2521, 0.8273, 0.7417], ["O", 0.4476, 0.0804, 0.782], ["Sn", 0.0341, 0.1906, 0.6571], ["O", 0.7567, 0.77, 0.9053], ["O", 0.0054, 0.0104, 0.9651], ["O", 0.9798, 0.4829, 0.9654], ["O", 0.4783, 0.3189, 0.7506], ["O", 0.551, 0.5526, 0.7917], ["O", 0.3227, 0.6695, 0.627], ["O", 0.0208, 0.4484, 0.789], ["Zr", 0.2814, 0.7262, 0.7066], ["O", 0.9365, 0.0512, 0.9137], ["O", 0.6205, 0.8421, 0.8536], ["Zr", 0.0074, 0.2402, 0.9357], ["Sn", 0.9973, 0.6823, 0.6554], ["O", 0.8976, 0.3224, 0.914], ["Sn", 0.8205, 0.3266, 0.6543], ["Zr", 0.4602, 0.117, 0.8258], ["O", 0.1738, 0.8436, 0.9645], ["Sn", 0.3786, 0.348, 0.7837], ["O", 0.6356, 0.0838, 0.7448], ["O", 0.8891, 0.7429, 0.6859], ["O", 0.1919, 0.2532, 0.8561], ["O", 0.1503, 0.6455, 0.857], ["O", 0.2639, 0.7624, 0.7937], ["O", 0.9871, 0.3258, 0.68], ["Sn", 0.8594, 0.2968, 0.8115], ["O", 0.5506, 0.2341, 0.8622], ["O", 0.8384, 0.4927, 0.8916], ["O", 0.4347, 0.8445, 0.6753], ["O", 0.1791, 0.3443, 0.9638], ["Sn", 0.0439, 0.5023, 0.887], ["O", 0.6759, 0.366, 0.967], ["O", 0.2068, 0.999, 0.8283], ["Sn", 0.805, 0.1927, 0.7137], ["O", 0.7624, 0.3612, 0.7281], ["O", 0.652, 0.8226, 0.6287], ["O", 0.1743, 0.2039, 0.7868]]}, "structure_after_r2scan": {"lattice_angstrom": [[9.228, 5.328, 0.0], [-9.228, 5.328, 0.0], [0.0, 0.0, 46.21]], "sites_fractional": [["Si", 0.9977, 0.4995, 0.5925], ["Si", 0.1656, 0.8339, 0.5924], ["Si", 0.9979, 0.9991, 0.5938], ["Si", 0.1654, 0.3322, 0.5931], ["Si", 0.3307, 0.6661, 0.5926], ["Si", 0.3325, 0.1651, 0.5936], ["Si", 0.4946, 0.4969, 0.5953], ["Si", 0.6618, 0.8296, 0.5934], ["Si", 0.5001, 0.9995, 0.5916], ["Si", 0.665, 0.3319, 0.5939], ["Si", 0.8321, 0.6676, 0.5931], ["Si", 0.8345, 0.1667, 0.5923], ["C", 0.1642, 0.6662, 0.5795], ["C", 0.3321, 0.9994, 0.5791], ["C", 0.1648, 0.1645, 0.58], ["C", 0.3319, 0.4992, 0.5799], ["C", 0.4986, 0.8317, 0.579], ["C", 0.4989, 0.3334, 0.5807], ["C", 0.6633, 0.6633, 0.5805], ["C", 0.8308, 0.9975, 0.5801], ["C", 0.6678, 0.1674, 0.5794], ["C", 0.8311, 0.5001, 0.5798], ["C", 0.9987, 0.8339, 0.5797], ["C", 0.9999, 0.3342, 0.5792], ["Si", 0.1662, 0.6664, 0.5385], ["Si", 0.3327, 0.9998, 0.5385], ["Si", 0.1662, 0.1659, 0.5389], ["Si", 0.3333, 0.4997, 0.5389], ["Si", 0.5, 0.8328, 0.5385], ["Si", 0.5, 0.3338, 0.5392], ["Si", 0.6656, 0.6654, 0.5391], ["Si", 0.8327, 0.9993, 0.5388], ["Si", 0.6671, 0.1671, 0.5386], ["Si", 0.8325, 0.4999, 0.5388], ["Si", 0.9999, 0.8338, 0.5386], ["Si", 0.0002, 0.3338, 0.5385], ["C", 0.1667, 0.5, 0.525], ["C", 0.3333, 0.8333, 0.525], ["C", 0.1667, 1.0, 0.525], ["C", 0.3333, 0.3333, 0.525], ["C", 0.5, 0.6667, 0.525], ["C", 0.5, 0.1667, 0.525], ["C", 0.6667, 0.5, 0.525], ["C", 0.8333, 0.8333, 0.525], ["C", 0.6667, 1.0, 0.525], ["C", 0.8333, 0.3333, 0.525], ["C", 0.0, 0.6667, 0.525], ["C", 0.0, 0.1667, 0.525], ["Si", 0.1667, 0.5, 0.4841], ["Si", 0.3333, 0.8333, 0.4841], ["Si", 0.1667, 1.0, 0.4841], ["Si", 0.3333, 0.3333, 0.4841], ["Si", 0.5, 0.6667, 0.4841], ["Si", 0.5, 0.1667, 0.4841], ["Si", 0.6667, 0.5, 0.4841], ["Si", 0.8333, 0.8333, 0.4841], ["Si", 0.6667, 1.0, 0.4841], ["Si", 0.8333, 0.3333, 0.4841], ["Si", 0.0, 0.6667, 0.4841], ["Si", 0.0, 0.1667, 0.4841], ["C", 0.1667, 0.6667, 0.4704], ["C", 0.3333, 0.0, 0.4704], ["C", 0.1667, 0.1667, 0.4704], ["C", 0.3333, 0.5, 0.4704], ["C", 0.5, 0.8333, 0.4704], ["C", 0.5, 0.3333, 0.4704], ["C", 0.6667, 0.6667, 0.4704], ["C", 0.8333, 0.0, 0.4704], ["C", 0.6667, 0.1667, 0.4704], ["C", 0.8333, 0.5, 0.4704], ["C", 0.0, 0.8333, 0.4704], ["C", 0.0, 0.3333, 0.4704], ["Si", 0.1667, 0.6667, 0.4296], ["Si", 0.3333, 0.0, 0.4296], ["Si", 0.1667, 0.1667, 0.4296], ["Si", 0.3333, 0.5, 0.4296], ["Si", 0.5, 0.8333, 0.4296], ["Si", 0.5, 0.3333, 0.4296], ["Si", 0.6667, 0.6667, 0.4296], ["Si", 0.8333, 0.0, 0.4296], ["Si", 0.6667, 0.1667, 0.4296], ["Si", 0.8333, 0.5, 0.4296], ["Si", 0.0, 0.8333, 0.4296], ["Si", 0.0, 0.3333, 0.4296], ["C", 1.0, 0.5, 0.4161], ["C", 0.1667, 0.8333, 0.4161], ["C", 0.0, 0.0, 0.4161], ["C", 0.1667, 0.3333, 0.4161], ["C", 0.3333, 0.6667, 0.4161], ["C", 0.3333, 0.1667, 0.4161], ["C", 0.5, 0.5, 0.4161], ["C", 0.6667, 0.8333, 0.4161], ["C", 0.5, 1.0, 0.4161], ["C", 0.6667, 0.3333, 0.4161], ["C", 0.8333, 0.6667, 0.4161], ["C", 0.8333, 0.1667, 0.4161], ["Si", 1.0, 0.5, 0.3751], ["Si", 0.1667, 0.8333, 0.3751], ["Si", 0.0, 0.0, 0.3751], ["Si", 0.1667, 0.3333, 0.3751], ["Si", 0.3333, 0.6667, 0.3751], ["Si", 0.3333, 0.1667, 0.3751], ["Si", 0.5, 0.5, 0.3751], ["Si", 0.6667, 0.8333, 0.3751], ["Si", 0.5, 1.0, 0.3751], ["Si", 0.6667, 0.3333, 0.3751], ["Si", 0.8333, 0.6667, 0.3751], ["Si", 0.8333, 0.1667, 0.3751], ["C", 0.1667, 0.6667, 0.3614], ["C", 0.3333, 0.0, 0.3614], ["C", 0.1667, 0.1667, 0.3614], ["C", 0.3333, 0.5, 0.3614], ["C", 0.5, 0.8333, 0.3614], ["C", 0.5, 0.3333, 0.3614], ["C", 0.6667, 0.6667, 0.3614], ["C", 0.8333, 0.0, 0.3614], ["C", 0.6667, 0.1667, 0.3614], ["C", 0.8333, 0.5, 0.3614], ["C", 0.0, 0.8333, 0.3614], ["C", 0.0, 0.3333, 0.3614], ["H", 0.1667, 0.6667, 0.3383], ["H", 0.3333, 0.0, 0.3383], ["H", 0.1667, 0.1667, 0.3383], ["H", 0.3333, 0.5, 0.3383], ["H", 0.5, 0.8333, 0.3383], ["H", 0.5, 0.3333, 0.3383], ["H", 0.6667, 0.6667, 0.3383], ["H", 0.8333, 0.0, 0.3383], ["H", 0.6667, 0.1667, 0.3383], ["H", 0.8333, 0.5, 0.3383], ["H", 0.0, 0.8333, 0.3383], ["H", 0.0, 0.3333, 0.3383], ["Si", 0.9977, 0.4961, 0.0007], ["Si", 0.1696, 0.8341, 0.9994], ["Si", 0.002, 0.0022, 0.0007], ["Si", 0.1705, 0.3343, 0.9998], ["Si", 0.3322, 0.6636, 0.9999], ["Si", 0.3361, 0.1669, 0.9995], ["Si", 0.4993, 0.4997, 0.9983], ["Si", 0.668, 0.8338, 0.9997], ["Si", 0.4989, 0.0013, 0.9987], ["Si", 0.6685, 0.3371, 0.0013], ["Si", 0.8351, 0.6644, 0.9997], ["Si", 0.8357, 0.1666, 0.0008], ["C", 0.1666, 0.6657, 0.013], ["C", 0.3339, 0.0001, 0.0136], ["C", 0.1691, 0.1676, 0.0132], ["C", 0.3348, 0.5002, 0.0134], ["C", 0.4998, 0.8333, 0.0121], ["C", 0.5, 0.3347, 0.0134], ["C", 0.6678, 0.6655, 0.0125], ["C", 0.8338, 0.9993, 0.0142], ["C", 0.6673, 0.1669, 0.0129], ["C", 0.8355, 0.5019, 0.0146], ["C", 0.0013, 0.8334, 0.0126], ["C", 0.0031, 0.333, 0.0139], ["Si", 0.1667, 0.6665, 0.0542], ["Si", 0.3335, 0.0001, 0.0542], ["Si", 0.1671, 0.1669, 0.0543], ["Si", 0.3335, 0.4999, 0.0543], ["Si", 0.4999, 0.8335, 0.0539], ["Si", 0.4997, 0.3338, 0.0542], ["Si", 0.6667, 0.6659, 0.0539], ["Si", 0.8332, 0.9997, 0.0546], ["Si", 0.6663, 0.1663, 0.0541], ["Si", 0.8337, 0.5008, 0.0549], ["Si", 0.0001, 0.8331, 0.0541], ["Si", 0.0009, 0.3333, 0.0545], ["C", 0.1667, 0.5, 0.068], ["C", 0.3333, 0.8333, 0.068], ["C", 0.1667, 1.0, 0.068], ["C", 0.3333, 0.3333, 0.068], ["C", 0.5, 0.6667, 0.068], ["C", 0.5, 0.1667, 0.068], ["C", 0.6667, 0.5, 0.068], ["C", 0.8333, 0.8333, 0.068], ["C", 0.6667, 1.0, 0.068], ["C", 0.8333, 0.3333, 0.068], ["C", 0.0, 0.6667, 0.068], ["C", 0.0, 0.1667, 0.068], ["Si", 0.1667, 0.5, 0.109], ["Si", 0.3333, 0.8333, 0.109], ["Si", 0.1667, 1.0, 0.109], ["Si", 0.3333, 0.3333, 0.109], ["Si", 0.5, 0.6667, 0.109], ["Si", 0.5, 0.1667, 0.109], ["Si", 0.6667, 0.5, 0.109], ["Si", 0.8333, 0.8333, 0.109], ["Si", 0.6667, 1.0, 0.109], ["Si", 0.8333, 0.3333, 0.109], ["Si", 0.0, 0.6667, 0.109], ["Si", 0.0, 0.1667, 0.109], ["C", 0.1667, 0.6667, 0.1226], ["C", 0.3333, 0.0, 0.1226], ["C", 0.1667, 0.1667, 0.1226], ["C", 0.3333, 0.5, 0.1226], ["C", 0.5, 0.8333, 0.1226], ["C", 0.5, 0.3333, 0.1226], ["C", 0.6667, 0.6667, 0.1226], ["C", 0.8333, 0.0, 0.1226], ["C", 0.6667, 0.1667, 0.1226], ["C", 0.8333, 0.5, 0.1226], ["C", 0.0, 0.8333, 0.1226], ["C", 0.0, 0.3333, 0.1226], ["Si", 0.1667, 0.6667, 0.1635], ["Si", 0.3333, 0.0, 0.1635], ["Si", 0.1667, 0.1667, 0.1635], ["Si", 0.3333, 0.5, 0.1635], ["Si", 0.5, 0.8333, 0.1635], ["Si", 0.5, 0.3333, 0.1635], ["Si", 0.6667, 0.6667, 0.1635], ["Si", 0.8333, 0.0, 0.1635], ["Si", 0.6667, 0.1667, 0.1635], ["Si", 0.8333, 0.5, 0.1635], ["Si", 0.0, 0.8333, 0.1635], ["Si", 0.0, 0.3333, 0.1635], ["C", 1.0, 0.5, 0.177], ["C", 0.1667, 0.8333, 0.177], ["C", 0.0, 0.0, 0.177], ["C", 0.1667, 0.3333, 0.177], ["C", 0.3333, 0.6667, 0.177], ["C", 0.3333, 0.1667, 0.177], ["C", 0.5, 0.5, 0.177], ["C", 0.6667, 0.8333, 0.177], ["C", 0.5, 1.0, 0.177], ["C", 0.6667, 0.3333, 0.177], ["C", 0.8333, 0.6667, 0.177], ["C", 0.8333, 0.1667, 0.177], ["Si", 1.0, 0.5, 0.2179], ["Si", 0.1667, 0.8333, 0.2179], ["Si", 0.0, 0.0, 0.2179], ["Si", 0.1667, 0.3333, 0.2179], ["Si", 0.3333, 0.6667, 0.2179], ["Si", 0.3333, 0.1667, 0.2179], ["Si", 0.5, 0.5, 0.2179], ["Si", 0.6667, 0.8333, 0.2179], ["Si", 0.5, 1.0, 0.2179], ["Si", 0.6667, 0.3333, 0.2179], ["Si", 0.8333, 0.6667, 0.2179], ["Si", 0.8333, 0.1667, 0.2179], ["C", 0.1667, 0.6667, 0.2316], ["C", 0.3333, 0.0, 0.2316], ["C", 0.1667, 0.1667, 0.2316], ["C", 0.3333, 0.5, 0.2316], ["C", 0.5, 0.8333, 0.2316], ["C", 0.5, 0.3333, 0.2316], ["C", 0.6667, 0.6667, 0.2316], ["C", 0.8333, 0.0, 0.2316], ["C", 0.6667, 0.1667, 0.2316], ["C", 0.8333, 0.5, 0.2316], ["C", 0.0, 0.8333, 0.2316], ["C", 0.0, 0.3333, 0.2316], ["H", 0.1667, 0.6667, 0.2548], ["H", 0.3333, 0.0, 0.2548], ["H", 0.1667, 0.1667, 0.2548], ["H", 0.3333, 0.5, 0.2548], ["H", 0.5, 0.8333, 0.2548], ["H", 0.5, 0.3333, 0.2548], ["H", 0.6667, 0.6667, 0.2548], ["H", 0.8333, 0.0, 0.2548], ["H", 0.6667, 0.1667, 0.2548], ["H", 0.8333, 0.5, 0.2548], ["H", 0.0, 0.8333, 0.2548], ["H", 0.0, 0.3333, 0.2548], ["O", 0.8697, 0.0159, 0.6815], ["O", 0.8525, 0.1689, 0.9657], ["Sn", 0.5168, 0.6109, 0.7567], ["O", 0.8974, 0.2994, 0.855], ["Sn", 0.4556, 0.6484, 0.6556], ["O", 0.8771, 0.4852, 0.6788], ["Zr", 0.7858, 0.6046, 0.7832], ["O", 0.3388, 0.1696, 0.9643], ["O", 0.1232, 0.5045, 0.7291], ["Sn", 0.8374, 0.8378, 0.9436], ["Sn", 0.7241, 0.2372, 0.8848], ["Zr", 0.1667, 0.3452, 0.7172], ["O", 0.1537, 0.3933, 0.9098], ["O", 0.3045, 0.5245, 0.6873], ["O", 0.6759, 0.8355, 0.9644], ["O", 0.4501, 0.7225, 0.7347], ["O", 0.2075, 0.234, 0.683], ["Sn", 0.7676, 0.522, 0.7107], ["O", 0.3853, 0.0944, 0.6817], ["O", 0.0664, 0.6195, 0.9175], ["O", 0.3167, 0.1372, 0.9032], ["O", 0.5777, 0.4121, 0.6903], ["O", 0.6723, 0.0608, 0.8234], ["O", 0.3632, 0.9174, 0.9101], ["Zr", 0.8299, 0.4596, 0.9369], ["O", 0.1648, 0.3273, 0.6282], ["O", 0.62, 0.7002, 0.6814], ["O", 0.9797, 0.1951, 0.7323], ["O", 0.9862, 0.9961, 0.6302], ["O", 0.4343, 0.4391, 0.8965], ["O", 0.3813, 0.6848, 0.9082], ["O", 0.1626, 0.8317, 0.6285], ["O", 0.9092, 0.599, 0.7481], ["O", 0.6673, 0.3293, 0.6295], ["Sn", 0.431, 0.1093, 0.9347], ["O", 0.803, 0.7806, 0.7969], ["O", 0.3807, 0.9032, 0.8444], ["Sn", 0.616, 0.2046, 0.7556], ["O", 0.3286, 0.4189, 0.7506], ["O", 0.8526, 0.1764, 0.6281], ["O", 0.7044, 0.2905, 0.7957], ["O", 0.6916, 0.6131, 0.7418], ["O", 0.6563, 0.0148, 0.889], ["O", 0.6787, 0.1456, 0.6789], ["Sn", 0.4321, 0.8551, 0.7642], ["O", 0.4987, 0.0002, 0.6264], ["Zr", 0.361, 0.4981, 0.9296], ["Zr", 0.3565, 0.9323, 0.6575], ["O", 0.9856, 0.499, 0.6287], ["O", 0.3221, 0.6479, 0.9636], ["Zr", 0.1574, 0.7521, 0.8273], ["O", 0.4797, 0.492, 0.6316], ["O", 0.8818, 0.9395, 0.8474], ["O", 0.1683, 0.753, 0.6793], ["O", 0.9712, 0.6304, 0.803], ["O", 0.8413, 0.6638, 0.9624], ["O", 0.4863, 0.5032, 0.9629], ["Sn", 0.0759, 0.0717, 0.8233], ["O", 0.8439, 0.6837, 0.6292], ["O", 0.5567, 0.7887, 0.7862], ["Zr", 0.0771, 0.5839, 0.7659], ["O", 0.6216, 0.2558, 0.9191], ["O", 0.4862, 0.9984, 0.9632], ["Sn", 0.7189, 0.8943, 0.816], ["O", 0.4171, 0.2363, 0.8211], ["Zr", 0.411, 0.2768, 0.6667], ["Sn", 0.2526, 0.7469, 0.9367], ["Zr", 0.7996, 0.8218, 0.6621], ["Sn", 0.7697, 0.9027, 0.8831], ["Zr", 0.3772, 0.2677, 0.8713], ["O", 0.9064, 0.0884, 0.8034], ["O", 0.3356, 0.1623, 0.6288], ["Sn", 0.4523, 0.844, 0.8787], ["O", 0.2478, 0.7865, 0.741], ["O", 0.4509, 0.0339, 0.7813], ["Sn", 0.0305, 0.1752, 0.6551], ["O", 0.7393, 0.7378, 0.9076], ["O", 0.9999, 0.0067, 0.9646], ["O", 0.9807, 0.4829, 0.9656], ["O", 0.4806, 0.2732, 0.7505], ["O", 0.5486, 0.5065, 0.7908], ["O", 0.3267, 0.6706, 0.6279], ["O", 0.0192, 0.4051, 0.7887], ["Zr", 0.2733, 0.6856, 0.7056], ["O", 0.9146, 0.021, 0.9138], ["O", 0.5934, 0.7958, 0.8548], ["Zr", 0.0019, 0.2124, 0.9368], ["Sn", 0.9936, 0.6655, 0.6546], ["O", 0.8894, 0.2954, 0.9152], ["Sn", 0.8132, 0.3091, 0.6539], ["Zr", 0.4994, 0.1017, 0.8238], ["O", 0.1751, 0.8353, 0.9638], ["Sn", 0.3756, 0.2997, 0.7825], ["O", 0.6335, 0.0355, 0.7415], ["O", 0.8881, 0.7234, 0.6859], ["O", 0.1864, 0.2137, 0.8539], ["O", 0.1574, 0.6223, 0.8584], ["O", 0.2568, 0.7208, 0.7931], ["O", 0.9808, 0.3013, 0.6798], ["Sn", 0.8661, 0.2524, 0.8119], ["O", 0.5577, 0.2142, 0.8614], ["O", 0.835, 0.4626, 0.89], ["O", 0.4376, 0.8189, 0.6776], ["O", 0.1773, 0.3351, 0.9636], ["Sn", 0.0381, 0.4714, 0.8867], ["O", 0.6785, 0.358, 0.9667], ["O", 0.1386, 0.9257, 0.8273], ["Sn", 0.8049, 0.1444, 0.7094], ["O", 0.7677, 0.3289, 0.7277], ["O", 0.6517, 0.8124, 0.629], ["O", 0.171, 0.1659, 0.7864]]}, "definitions": "The barrier for holes is the channel's valence edge less the insulator's, and that for electrons is the insulator's conduction edge less the channel's. By our own rule, the glass's valence edge passes over one filled level for every 20 anions, which in oxides usually puts it 0.2 to 0.7 eV under the highest, and with nitrogen can put it further. Its conduction edge passes over up to as many empty levels that are spread over fewer than ten atoms.", "run_times": ["r²SCAN and HSE06 on the channel's crystal (8 atoms): 8 s on 16 vCPUs (Intel Xeon).", "melt, quench and vibrations of the glass with PET-MAD, 6 runs (105 atoms): 2,007 to 2,516 s each on 4 vCPUs (AMD EPYC).", "r²SCAN relaxation of the glass in the DFT code, 6 runs (105 atoms): 172 to 466 s each on 16 vCPUs (AMD EPYC, Intel Xeon).", "levels of the glass in the DFT code, once with HSE06 and twice with dielectric-dependent PBE0, 6 runs (105 atoms): 337 to 797 s each on 16 vCPUs (AMD EPYC, Intel Xeon).", "melt and quench of the insulator on the channel with PET-MAD, 10 runs (279 atoms): 1,041 to 1,678 s each on 16 vCPUs (AMD EPYC).", "r²SCAN relaxation of the stack in the DFT code, 10 runs (375 atoms): 223 to 740 s each on 16 vCPUs (Intel Xeon)."]}